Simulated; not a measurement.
{"formula": "NiPd2Pt", "space_group": "P4/mmm", "property": "orbital make-up of the electronic states", "method": {"name": "r²SCAN, with Löwdin's projections of the states", "program": "our DFT code", "known_error": "In our tests on 61 crystals, our DFT code and VASP agreed within 0.05 eV on a centre and 1 point on a share nine times in ten, but another choice of orbitals often changes a share by 10 to 60% of itself, and typically moves a centre by 0.1 eV, or by 0.3 for an early metal's d and 0.7 for a metal's p."}, "notes": ["Our DFT code projects the states on free atoms' orbitals, made orthogonal by Löwdin's method, and our own script averages over energy, so counts and shares are approximate.", "A shell's centre is the mean energy of the middle 80% of its filled states, over all its element's atoms, and its marks are the means around their 10% and 90% points. Its count includes its share of the bonds, so a formally empty shell has one too.", "Energies are from the Fermi level, and states are counted down to −12 eV. A shell may have gaps between its marks, so its centre is a mean and needn't be a level. Weight in a distant band can pull a mark far out, and the centre too.", "Densities of states are of both spins, and are converged to about 5%, except beside narrow peaks and in dips. Those at the Fermi level are averaged over about 0.1 eV, so beside a steep edge they take in its tail.", "The rest of the states lies in shells that aren't named, such as most elements' outer s, or in no orbital, as between the atoms. Most metals' empty p shells aren't projected on, so their neighbours' counts and shares take in part of that weight.", "These states are calculated without spin–orbit coupling, which would split Pt 5d.", "The remaining notes are on the crystal's structure and ground state.", "r²SCAN can give a metal moments that are too large, or that the real one lacks, and can choose the wrong order."], "caution": "The crystal's structure or ground state is in some doubt; see the notes after the results.", "structure": {"cell": {"a": 3.832, "c": 3.836}, "sites": [["Ni", "1a", 0, 0, 0], ["Pd", "2e", 0, 0.5, 0.5], ["Pt", "1c", 0.5, 0.5, 0]], "relaxed_in": "r²SCAN", "starting_structure": "a calculated one from the Alexandria database"}, "values": {"filled_shells": {"Ni 3d": {"electrons_per_atom": 8.7, "centre_eV": -1.96, "lower_mark_eV": -4.0, "upper_mark_eV": -0.5}, "Pd 4d": {"electrons_per_atom": 9.3, "centre_eV": -3.05, "lower_mark_eV": -5.3, "upper_mark_eV": -0.8}, "Pt 5d": {"electrons_per_atom": 9.0, "centre_eV": -3.24, "lower_mark_eV": -5.4, "upper_mark_eV": -0.8}}, "states_at_the_fermi_level_per_eV_per_atom": 1.32, "mean_states_per_eV_per_atom_in_ranges_from_the_fermi_level": {"−1.5 to 0 eV": 1.61, "−0.3 to 0 eV": 1.35, "0 to 0.3 eV": 1.27, "0 to 1.5 eV": 0.58}, "shares_at_the_fermi_level_percent": {"Pd 4d": 39, "Ni 3d": 37, "Pt 5d": 18, "the rest": 6}, "states_at_the_fermi_level_per_eV_per_atom_of_its_element": {"Ni 3d": 1.94, "Pd 4d": 1.03, "Pt 5d": 0.92}}, "ground_state": {"method": "r²SCAN", "program": "our DFT code", "energy_above_hull_meV_per_atom": 55, "magnetic_order": "ferromagnetic"}, "notes_on_the_results": {"notes": ["Within 1.5 eV of the Fermi level the density of states, per eV and atom and averaged over about 0.1 eV, is highest (2.13) at −1.00 eV. Within 1.5 eV of the Fermi level it is lowest (0.24) at the upper end of that range.", "The remaining notes are on the crystal's structure and ground state.", "The crystal lies 55 meV per atom above another structure of this formula, one built by analogy with a form of CoPd₂Pt, in space group P4mm."]}, "run_times": {"this_property": ["Our DFT code, r²SCAN single point with density of states (4 atoms, 9×9×9 k-mesh, 17×17×17 k-mesh for the density of states, spin-polarised): 95 s on 4 vCPUs (Intel Xeon)."]}}